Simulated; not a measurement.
{"formula": "La3FeO7", "space_group": "Cmcm", "property": "electric field gradients and quadrupole couplings", "method": {"name": "r²SCAN+U (U = 2.5 eV on Fe)", "program": "dft", "known_error": "In our tests on 74 crystals, none a known magnet or with a U, 83 quadrupole couplings lay typically 10% from the measured ones, but small ones can be far off, and in four salts with nearly degenerate d orbitals Fe's Mössbauer splittings were mostly 1.6 to 3 times too large."}, "notes": ["The gradients are for atoms at rest. Vzz is the tensor's principal value of largest size. A coupling is the size of eQVzz/h, for the isotope's tabulated quadrupole moment Q (Stone, IAEA, INDC(NDS)-0833, 2021). A site's number counts its element's sites in the structure's order.", "The gradients are those of the magnetic state, whose order, uneven filling of the orbitals or slight distortion can give a site a gradient or an asymmetry that the structure's symmetry forbids. Where it makes a site's atoms differ, the largest is given. An NQR line leaves out the hyperfine field of that order, which would split it.", "The remaining notes are on the crystal's structure and ground state.", "r²SCAN+U can choose the wrong magnetic order, or give one to a crystal that really has none."], "caution": "Some of these results are doubtful; see the notes after them.", "structure": {"cell": {"a": 11.216, "b": 7.284, "c": 7.57}, "sites": [["La", "4a", 0, 0, 0], ["La", "8g", 0.2144, 0.3305, 0.25], ["Fe", "4b", 0, 0.5, 0], ["O", "4c", 0, 0.4233, 0.25], ["O", "8g", 0.1303, 0.0363, 0.25], ["O", "16h", 0.1192, 0.3244, 0.5403]], "relaxed_in": "r²SCAN+U (U = 2.5 eV on Fe)", "starting_structure": "a guess, made by putting other elements into another crystal's structure, and relaxing or resizing it with learned potentials"}, "values": {"sites": {"La1": {"Vzz_1e21_V_per_m2": -18.9, "asymmetry": 0.81, "Vzz_axis": "at 37° to its shortest bond (to O)", "isotope": "139La", "quadrupole_coupling_size_MHz": 94.4, "highest_NQR_line_MHz": 18.8}, "La2": {"Vzz_1e21_V_per_m2": -24.2, "asymmetry": 0.43, "Vzz_axis": "towards a neighbouring O", "isotope": "139La", "quadrupole_coupling_size_MHz": 121, "highest_NQR_line_MHz": 25.4}, "Fe": {"Vzz_1e21_V_per_m2": 5.47, "asymmetry": 0.28}, "O1": {"Vzz_1e21_V_per_m2": 14.8, "asymmetry": 0.17, "isotope": "17O", "quadrupole_coupling_size_MHz": 9.14, "highest_NQR_line_MHz": 2.73}, "O2": {"Vzz_1e21_V_per_m2": 1.03, "asymmetry": 0.92, "isotope": "17O", "quadrupole_coupling_size_MHz": 0.636, "highest_NQR_line_MHz": 0.17}, "O3": {"Vzz_1e21_V_per_m2": 9.51, "asymmetry": 0.29, "isotope": "17O", "quadrupole_coupling_size_MHz": 5.88, "highest_NQR_line_MHz": 1.74}}}, "ground_state": {"method": "r²SCAN+U", "program": "dft", "energy_above_hull_meV_per_atom": 99, "magnetic_order": "ferromagnetic", "kind_of_order_is_decided_in_this_method": false}, "notes_on_the_results": {"notes": ["At Fe, O1, O2 and O3, a coarser mesh of k-points may change the gradient by up to a quarter, or by 0.04 × 10²¹ V/m² where it is small.", "Where the asymmetry is near 1, Vzz's sign and axis say little.", "The remaining notes are on the crystal's structure and ground state.", "The magnetic order is undecided, since the lowest states are too close to rank with confidence.", "The electrons with a U may settle in several states, and this is the lowest that a search found in this cell.", "The crystal comes out as a metal with its U, which suits insulators: a U favours moments, and an order of charges or orbitals that would open a gap can be missed."]}, "run_times": {"this_property": ["r²SCAN+U single point with electric field gradients, 2 runs (22 atoms, spin-polarised): 46 s (300 k-points) and 54 s (576 k-points) on 16 vCPUs (AMD EPYC)."]}}